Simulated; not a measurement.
{"formula": "La2FePdO6", "space_group": "C2/m", "property": "magnetocrystalline anisotropy and orbital moments", "method": {"name": "r²SCAN with spin–orbit coupling, by second variation with a local stand-in for r²SCAN's exchange–correlation kernel in the spins' response", "program": "dft", "known_error": "Our tests hardly cover such a crystal, and so don't give its error."}, "notes": ["Orbital moments are means over a site's atoms, within atomic spheres, in second variation, and positive where parallel to the atom's spin.", "With 4d and 5d ions we have set three insulators against measurements, whose sizes are uncertain by a factor of two or three. For SrRu₂O₆ and NaOsO₃ r²SCAN gave the measured easy axis, but a smaller size, by up to about five times, or fifteen with canting left out. For (NH₄)₂ReF₆, with rubidium standing in for its ammonium, it gave about twice the size that a powder's susceptibility suggests, and the other sign.", "The finest k-mesh has 480 points, with 143 empty bands and a smearing of 0.05 eV.", "An element's sites are numbered as they come in the structure.", "The remaining notes are on the crystal's structure and ground state.", "r²SCAN+U can choose the wrong magnetic order, or give one to a crystal that really has none."], "caution": "Some of these results are doubtful; see the notes after them.", "structure": {"cell": {"a": 9.901, "b": 5.506, "c": 5.599, "beta": 123.96}, "sites": [["La", "4i", 0.248, 0, 0.7357], ["Fe", "2a", 0, 0, 0], ["Pd", "2d", 0, 0.5, 0.5], ["O", "4i", 0.2325, 0, 0.1404], ["O", "8j", 0.0565, 0.249, 0.3048]], "relaxed_in": "r²SCAN+U (U = 2.5 eV on Fe)", "starting_structure": "a calculated one from the Alexandria database"}, "values": {"anisotropy_constant_MJ_per_m3": 0.057, "anisotropy_energy_meV_per_magnetic_atom": 0.045, "easy_axis": "[−0.05 0 1]", "hard_axis": "[−0.07 1 −0.07]", "direction_is_clear_of_the_known_error": false, "spin_magnetisation_T": 0.37, "orbital_moments_μB": {"spins along [−0.05 0 1]": {"Fe": 0.009, "Pd": 0.065}, "spins along [0.92 0.15 1]": {"Fe": 0.018, "Pd": -0.016}}}, "ground_state": {"method": "r²SCAN+U", "program": "dft", "energy_above_hull_meV_per_atom": 51, "magnetic_order": "ferrimagnetic"}, "notes_on_the_results": {"notes": ["These values may be far off, even in sign, since it is an insulator whose Pd has 4 of one spin's d orbitals, and 3 of the other's, over 80% full.", "Spin–orbit coupling is added to the collinear state by second variation. In r²SCAN the spin moments within atomic spheres are Fe 3.70, Pd −0.34, O2 0.08 μB. This calculation leaves out the U, so its moments and gap differ from the ground state's. The magnetic atoms are taken to be those of Fe. Without spin–orbit coupling, and on a rough k-mesh, the gap is about 0.2 eV.", "The easiest direction comes out as [−0.05 0 1]. Spins along [0.92 0.15 1] cost 0.045 meV per magnetic atom more, and along [−0.07 1 −0.07], the hardest, 0.054. The barrier between the first two is K = 0.057 MJ/m³, to within about 0.003 from the k-points and their smearing. K is less than semilocal functionals usually miss by in an insulator, so which direction is easier isn't settled.", "In meV per magnetic atom, the energy along [0.92 0.15 1] less that along [−0.05 0 1] is made of +0.0367 from spin–orbit coupling in second variation and +0.0085 from the dipolar fields of every atom's moment, an anion's too (without a sample's shape). Half the change in each element's spin–orbit energy is La −0.0022, Fe −0.1221, Pd +0.1527, O −0.0088. That splits what two elements cause together equally between them, and would add up to the first part if second order were exact.", "The anisotropy field 2|K|/M would be 0.391 T and the hardness 0.73, but no field, magnetic hardness or energy product is given as a value, since K's sign isn't settled.", "The elements' parts nearly cancel, so second variation may be far off a self-consistent result.", "The anisotropy is for 0 K, and includes the dipolar energy. We haven't tested the orbital moments against measurements. The anisotropy belongs to the distorted crystal, and can be quite different in space group R-3, with which the relaxation began.", "The remaining notes are on the crystal's structure and ground state.", "The crystal's relaxation began in space group R-3 with 10 atoms in the primitive cell, and didn't keep that symmetry.", "The crystal has moments on Pd, which has no U, and in our tests on such compounds the gap in r²SCAN+U was typically a third of HSE06's."]}, "run_times": {"this_property": ["r²SCAN single point with force-theorem magnetic anisotropy, 2 runs (20 atoms, 60 k-points, spin-polarised): 69 s and 7.6 min (480-point k-mesh for the non-self-consistent bands) on 16 vCPUs (AMD EPYC).", "pymatgen, Ewald sums of magnetic dipoles: 1 s on 4 vCPUs (AMD EPYC).", "Together these used 2.3 vCPU-hours."]}}